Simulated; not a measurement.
{"property": "adsorption energy", "adsorbate": "PCl3", "adsorbate_name": "phosphorus trichloride", "adsorbate_formula": "Cl3P", "surface": "amorphous SiO₂ with 4.1 OH per nm²", "series": ["Adsorption of the compounds MCl3 on amorphous SiO₂ with 4.1 OH per nm², changing the central atom M", "Adsorption of PCl3 on hydroxylated amorphous oxides, changing the oxide", "Adsorption of PCl3 on hydroxylated SiO₂, changing its form and face", "Adsorption of PCl3 on the metals, nitrides and oxides that meet in selective deposition, changing the surface"], "definition": "The energy of the slab with one adsorbate, less those of the relaxed clean slab and the free adsorbate, so that a negative one means binding. It has no zero-point, thermal or spin–orbit term.", "method": "Plane-wave PAW DFT, with a dipole correction and Gaussian smearing of 0.01 eV, extrapolated to none. r²SCAN+rVV10 relaxed the slabs at a cutoff of 570 eV with the Γ point. rev-vdW-DF2, RPBE-D3, HSE06-D3 and ωB97M-V are self-consistent single points on those structures, at 510 eV (570 for ωB97M-V). D3 is the dftd3 library's, with zero damping for RPBE and Becke–Johnson damping for HSE06. The free adsorbate is in a box, at Γ. The DFT code's cutoffs are the middle of a smooth edge, and its single points have its search for lower electronic states. The slab's runs have no spin, and that with the adsorbate was tested for a magnetic state.", "slab": "The slab was cut from a glass that the learned potential PET-MAD-S 1.6 quenched from the melt, and that r²SCAN+rVV10 relaxed to zero stress. Its lower part is held, and the cut bonds there are capped with H or OH. That potential chose which silanols to condense, and annealed the top, and r²SCAN+rVV10 then chose among several forms. Its cell has 60 O, 29 Si and 12 H, and one adsorbate on one side, which is 0.69 per nm².", "search": "The learned potential PET-MAD with D3 and another learned potential proposed poses from 208 starts and 48 further moves. DFT took a few steps in 10 trials, and went on to relax 4. The search was for the whole molecule, and didn't look for its reactions, whose products may lie much lower. Starts were put in contact, so a barrier may lie between the gas and a structure here.", "known_errors": "Against 14 measured energies of small molecules on hydroxylated silica, r²SCAN+rVV10 failed our check. It missed them by 0.51 eV on average (95% of their mean), mostly binding too strongly, and changes between like cases by 0.30 eV (326%). The other methods' errors in the energies were 83% in rev-vdW-DF2, 78% in RPBE-D3, 101% in HSE06-D3 and 93% in ωB97M-V. All but one of those cases set a powder against the best site of a small patch of glass, which has deep hollows and strained Si. They leave out additions across a Si–O bond, by a rule made after the first results. On quartz, the one crystal, r²SCAN+rVV10's error was 5%. None of those adsorbates had Cl or P. In 76 adsorptions of molecules on silicon and, less often, its oxide and nitride, mostly weak ones, the mean differences from our values corrected to CCSD(T) were 8% (0.05 eV) for r²SCAN+rVV10, 10% for rev-vdW-DF2, 12% for ωB97M-V, 15% for RPBE-D3 and 17% for HSE06-D3. In 70 random cases, two searches that were at least as thorough as this one differed by over 0.05 eV in five (by up to 1.2 eV, or about 50%), and in a sixth only one of them found a minimum with the molecule whole. So a lower structure is missed in a few per cent or more. In 25 cases, 1.3 to 2 times the area moved the energy by 0.02 eV on average (1%), and 0.19 at most. In 27 cases on nine crystalline faces, a slab half as thick again moved it by 0.01 eV on average (1%) and 0.08 at most, but on rutile TiO₂(110) the thickness moved it by up to 0.3 eV (12%). ", "notes": ["This is one patch of 1.5 nm² of one glass, whose sites differ from each other and from other patches'. It has strained small rings, and hollows about 5 Å deep.", "The energies here count from a higher, metastable form."], "adsorption_energy_eV": {"r²SCAN+rVV10": -0.63, "rev-vdW-DF2": -0.58, "RPBE-D3": -0.58, "HSE06-D3": -0.75, "ωB97M-V": -0.67}, "agreement": "The 5 functionals agree on the sign. They span 0.17 eV, or 27% of r²SCAN+rVV10's value.", "log10_of_the_desorption_rate_per_s": {"about": "Only an estimate, which takes the binding energy for the barrier. Its prefactor of 1e16 per second is assumed, and could be off by two or three powers of ten. Each 0.1 eV of error in the energy is about another, and r²SCAN+rVV10 mostly binds too strongly, so the true rate is probably higher, and may lie outside the range. A reaction may come first.", "150 °C": {"r²SCAN+rVV10": 8, "range_over_the_functionals": [7, 9]}, "300 °C": {"r²SCAN+rVV10": 10, "range_over_the_functionals": [9, 11]}}, "in_r²SCAN+rVV10": {"geometry": {"about": "A bond here is a distance within 0.4 Å of the sum of two covalent radii, or 0.3 Å with H.", "binding": "No atom of it is within bonding distance of the surface, and it has no ordinary hydrogen bond.", "pair_that_comes_nearest_to_a_bond_ang": {"adsorbate Cl to surface H": 2.61}, "height_of_its_lowest_Cl_over_the_outermost_O_ang": -1.87, "its_most_changed_bonds_free_and_adsorbed_ang": {"P–Cl": [[2.056, 2.096], [2.055, 2.049], [2.055, 2.05]]}, "largest_move_in_the_slab_but_for_H_ang": {"O": 0.16}, "shortest_distance_to_its_periodic_images_ang": 9.31}, "parts_of_the_energy_eV": {"straining_the_slab": 0.02, "straining_the_adsorbate": 0.01, "joining_the_two_in_those_shapes": -0.66}, "rVV10's_term_within_the_whole_eV": -0.39, "bader_charges_e": {"net_on_the_adsorbate's_atoms": 0.02}, "dipole_of_the_free_adsorbate_debye": 0.48, "shift_of_the_vacuum_level_on_adsorption_eV": -0.06, "vibrations": {"about": "Harmonic and unscaled. The slab is fixed. Modes against the surface are rough, and those under 100 cm⁻¹ aren't listed.", "free_per_cm": [505, 486, 486, 255, 183, 183], "adsorbed_per_cm": [504, 487, 443, 253, 187, 182], "change_of_zero_point_energy_on_adsorption_eV": 0.01}, "other_relaxed_structures": [{"binding": "No atom of it is within bonding distance of the surface. It accepts 1 hydrogen bond.", "energy_from_the_same_zero_eV": -0.61}], "structure": {"about": "In Å, from the slab's nearest atom, with z along the outward normal.", "cell_ang": [[12.048, 0.0, 0.0], [-0.184, 12.041, 0.0], [0.0, 0.0, 32.0]], "adsorbate": ["P 4.28 -0.57 0.05", "Cl 3.47 -2.32 -0.65", "Cl 4.85 0.31 -1.71", "Cl 2.52 0.51 0.44"], "nearest_atoms_of_the_slab": ["H 0.00 0.00 0.00", "O 7.32 -1.97 0.16", "O -0.79 0.53 -0.17", "O 4.27 2.26 -4.42", "O 2.10 2.43 -2.32", "H 7.64 -1.05 0.06", "O 6.39 -4.06 -1.05", "O 7.27 -2.01 -2.49", "O 0.30 2.97 -0.57", "O 1.83 -0.20 -3.34", "O 2.08 -2.86 -3.79", "O 7.27 2.61 -0.61", "O 8.08 1.28 -2.82", "O 3.09 -5.18 -2.73", "O 6.54 3.22 -3.50", "Si 8.38 1.67 -1.26", "Si -0.70 1.82 -1.16", "O 8.50 0.31 -0.38"]}}, "orbital_levels_from_the_vacuum_eV": {"about": "A thin slab's edges differ from a thick crystal's, and may be those of either face. An empty level within 1.2 eV of the vacuum is left out.", "r²SCAN+rVV10": {"clean_slab_over_the_whole_zone": {"highest_filled": -8.15, "lowest_empty": -1.94}, "free_adsorbate": {"highest_filled": -7.31, "lowest_empty": -2.1}, "with_the_adsorbate_on_the_mesh": {"highest_filled": -7.3, "lowest_empty": -2.31, "shares_of_those_on_the_adsorbate": [0.93, 0.9]}}, "HSE06": {"clean_slab_over_the_whole_zone": {"highest_filled": -9.09, "lowest_empty": -1.75}, "free_adsorbate": {"highest_filled": -7.86, "lowest_empty": -1.83}, "with_the_adsorbate_on_the_mesh": {"highest_filled": -7.81, "lowest_empty": -1.94, "shares_of_those_on_the_adsorbate": [0.94, 0.88]}}}, "runs_below": "They are those on the slab with its adsorbate, and any that ran out of memory. The references' had like inputs, and are left out with their warnings. The first steps were stopped after six on purpose, which the DFT code can call a failure.", "run_times": ["relaxations with a learned potential, and not DFT (105 atoms): 17 s on one shared H100.", "search for poses with the learned potential PET-MAD-S 1.6.0 and D3 (105 atoms): 844 s on 16 vCPUs (AMD EPYC).", "r²SCAN+rVV10 first steps from several poses in the DFT code, 3 runs (105 atoms): 155 to 512 s each on 8 vCPUs (AMD EPYC, Intel Xeon).", "r²SCAN+rVV10 relaxation, 3 runs (105 atoms): 57 to 103 s each on 8 vCPUs (AMD EPYC).", "r²SCAN+rVV10 forces at displaced structures, for vibrations, in the DFT code (105 atoms): 525 s on 8 vCPUs (AMD EPYC).", "r²SCAN+rVV10 single point, 2 runs (105 atoms): 135 to 224 s each on 8 vCPUs (AMD EPYC, Intel Xeon).", "rev-vdW-DF2 and RPBE single points (105 atoms): 45 s on 8 vCPUs (AMD EPYC).", "HSE06 single point (105 atoms): 11 s on one H200.", "ωB97M-V single point (105 atoms): 18 s on one H200."]}